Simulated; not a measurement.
{"formula": "Y3Ir2PtIn2Sn", "space_group": "Amm2", "property": "Mössbauer parameters", "of": {"nucleus": "119Sn"}, "method": {"name": "r²SCAN", "program": "dft", "known_error": "In our tests its isomer shifts missed 27 measured ones by 0.12 mm/s on average, and its splittings were typically a quarter off, and too large for tin(II)."}, "notes": ["The parameters are for atoms at rest. Velocities are for the γ ray of 23.87 keV. The splitting has the sign of eQVzz, for the excited level's tabulated quadrupole moment Q of −132 mb (Stone, IAEA, INDC(NDS)-0833, 2021).", "The isomer shift is against CaSnO₃ or SnO₂, from the density at the nucleus by a straight line that is fitted to the measured shifts of 27 sites. How well it ranks similar crystals hasn't been tested.", "Spin–orbit coupling is left out, which can move the gradients at and beside Ir, Pt, In and Sn. In our tests it moved some heavy elements' by next to nothing, and Bi's in Bi₂Se₃ by over half."], "structure": {"cell": {"a": 3.906, "b": 13.077, "c": 7.511}, "sites": [["Y", "2a", 0, 0, 0], ["Y", "4d", 0, 0.2041, 0.3887], ["Ir", "4e", 0.5, 0.1647, 0.0969], ["Pt", "2a", 0, 0, 0.5908], ["In", "4e", 0.5, 0.1312, 0.7238], ["Sn", "2b", 0.5, 0, 0.3333]], "relaxed_in": "r²SCAN", "starting_structure": "a calculated one from the Open Quantum Materials Database"}, "values": {"sites": {"Sn": {"isomer_shift_mm_per_s": 1.66, "quadrupole_splitting_mm_per_s": 0.66, "Vzz_1e21_V_per_m2": -7.33, "asymmetry": 0.72, "Vzz_axis": "along b"}}}, "ground_state": {"method": "r²SCAN", "program": "dft", "energy_above_hull_meV_per_atom": 20, "magnetic_order": "none"}, "notes_on_the_results": {"notes": ["By Löwdin's projections, Sn's valence shell holds 1.34 s and 2.88 p electrons, of which the p orbital along the axis of Vzz holds 1.01 electrons, and the two across it 0.93 each on average. These counts move charge from anions to cations, so they compare only between sites with like neighbours, and to about 0.03 electron. In our tests an imbalance of under 0.2 electron followed the gradient poorly. In a few test crystals an s electron was worth about +3.6 mm/s of shift, and a p electron −0.4."]}, "run_times": {"this_property": ["r²SCAN single point with electric field gradients, 2 runs (9 atoms): 20 s (1,040 k-points) and 37 s (2,112 k-points) on 16 vCPUs (AMD EPYC).", "r²SCAN single point (9 atoms, 480 k-points): 49 s on 4 vCPUs (AMD EPYC).", "Together these used 18 vCPU-minutes."]}}